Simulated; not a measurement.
{"formula": "PuGeF7", "space_group": "P2_1", "property": "magnetic ground state among collinear orders", "method": {"name": "r²SCAN", "program": "dft", "known_error": "On compounds of Ce, Yb and the actinides in our tests, it told rightly whether a magnet has a net moment or is an antiferromagnet in 29 of 41, and gave moments to 30 of 43 that have no magnetic order."}, "notes": ["The moments are spins alone, and a site's is that within a sphere whose radius is about 0.4 of its atom's shortest bond.", "The values with spin–orbit coupling rest on a further run, with no atom moved and the spins started along c. All the others leave it out. A small change in an actinide's spin doesn't show that the coupling matters little.", "A partly filled 5f shell has several states in r²SCAN, and a calculation can end in one that is up to 0.1 eV per atom above the lowest, with another gap and another ranking of the magnetic orders.", "The moments on plutonium are the spins alone, without the orbital moment, which opposes the spin and is usually as large or larger. The real moments on plutonium, and their order, may be quite different, or they may vanish. With five 5f electrons plutonium's real moment is about 1 μB at most, and with six it is zero, so a larger spin here doesn't mean a larger real moment.", "r²SCAN puts the filled 5f levels of plutonium too high and the empty ones too low, so the real gap may be much wider than r²SCAN's, as it was by 1.5 to 2 eV in our tests of three dioxides."], "caution": "Some of these results are doubtful; see the notes after them.", "values": {"magnetic_order": "ferromagnetic", "kind_of_order_is_decided_in_this_method": false, "net_moment_μB_per_formula_unit": 5.0, "magnetisation_T": 0.45, "site_moments_μB": {"Pu": 4.39}, "with_spin_orbit": {"sizes_of_spin_moments_μB": {"Pu": 4.23}, "net_spin_moment_μB_per_formula_unit": 4.85}, "without_it_on_the_same_k_points": {"sizes_of_spin_moments_μB": {"Pu": 4.39}, "net_spin_moment_μB_per_formula_unit": 5.0}, "list_of_orders": [{"order": "parallel spins", "energy_meV_per_magnetic_atom": 0}, {"order": "spins opposed in none of the Pu–Pu pairs at 4.28 Å, all at 6.01 Å and none at 6.45 Å", "energy_meV_per_magnetic_atom": 0.0}, {"order": "spins opposed in none of the Pu–Pu pairs at 4.28 Å, none at 6.01 Å and all at 6.45 Å", "energy_meV_per_magnetic_atom": 0.1}, {"order": "spins opposed in none of the Pu–Pu pairs at 4.28 Å, all at 6.01 Å and all at 6.45 Å", "energy_meV_per_magnetic_atom": 0.1}, {"order": "spins opposed in all of the Pu–Pu pairs at 4.28 Å, half at 6.01 Å and none at 6.45 Å", "energy_meV_per_magnetic_atom": 1.9}]}, "structure": {"cell": {"a": 6.013, "b": 5.418, "c": 8.117, "beta": 100.64}, "sites": [["Pu", "2a", 0.174, 0, 0.1843], ["Ge", "2a", 0.2986, 0.9863, 0.7158], ["F", "2a", 0.0565, 0.1795, 0.7146], ["F", "2a", 0.0894, 0.355, 0.0313], ["F", "2a", 0.1231, 0.7153, 0.7117], ["F", "2a", 0.2489, -0.0038, 0.492], ["F", "2a", 0.3562, 0.9688, 0.9427], ["F", "2a", 0.4624, 0.2891, 0.2904], ["F", "2a", 0.5149, 0.75, 0.2695]], "relaxed_in": "r²SCAN", "starting_structure": "a guess, made by putting other elements into another crystal's structure, and relaxing or resizing it with learned potentials"}, "ground_state": {"method": "r²SCAN", "program": "dft", "energy_above_hull_meV_per_atom": 0}, "notes_on_the_results": {"notes": ["By their coarse meshes of k-points, the list's energies can be several meV off.", "The magnetic order is undecided, since the lowest states are too close to rank with confidence. One of them has opposed spins and no net moment, and the values are for another.", "This is the lowest state found from ten collinear starts. The list's distances and energies, per Pu, are from rougher runs with fewer k-points, on the structure relaxed from parallel spins. With the full k-points, and relaxed only where that promised a gain, the best other state lies 0.2 meV per Pu higher. The list leaves out further states, from +1.1 up."]}}